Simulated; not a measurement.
{"subject": "A step of wet etching: the Si–O bond of Si(OH)F₂–OH, attacked in water by HF with H₃PO₄, with 3 further water molecules", "context": "The molecule can be a dissolved product of etching. The etchant is met in hot phosphoric acid with a fluoride. Clusters and etchants are crossed systematically, so this needn't be a workable etch, and one step's rate isn't a film's etch rate.", "cluster_smiles": "O[Si:1](F)(F)[OH:2]", "etchant_smiles": "[FH:3].OP(O)(O)=O", "numbered_atoms": "1 is the centre, 2 leaves it, and 3 or an atom like it attacks. Protons on N, O, S and halogens are free to move, so the names are of the starting forms.", "total_charge": 0, "method": {"search": "A learned potential (OrbMol-v2), with a correction for the solvent that we fitted to DFT, searched at random for the complexes, intermediates and saddles, with protons passing directly or by way of the other molecules. It kept only paths on which the named etchant breaks the named bond, though a water may bind the centre too, and which leave the cluster's other bonds whole. So an attack by another of the molecules, on another bond or on a capping group may be faster. Most of that search ran on a quicker network that we taught to copy the potential, which then refined the lowest. All structures are closed shells, so no path by way of radicals, or of the solid's own electrons and holes, was searched.", "structures_and_vibrations": "B3LYP-D4 in PySCF, in a C-PCM continuum of water with SMD's radii (but at least 2 Å for metals), then converged the lowest candidates, followed each saddle downhill to both its ends by relaxations in short steps, and gave the vibrations, by differences of its forces. Its basis is def2-SVP on H to F, and def2-TZVP on heavier atoms without the main groups' f functions, with diffuse functions on N, chalcogens and halogens. Every structure, vibration and energy here is from DFT or beyond. ", "energies": "Final energies are single points by PySCF, in the def2-TZVPD basis with density fitting, in SMD's continuum of water at 25 °C, with SMD18's radii for Br and I and at least 2 Å for each metal. Elements past Kr have def2's scalar-relativistic core potentials, and there is no other relativity, no spin–orbit coupling and no counterpoise correction. The second continuum is C-PCM, with 1.2 times the van der Waals radii (1.32 Å for H, and at least 2.4 Å for metals) and no surface tensions. The values in a vacuum are on the same structures. There most ions with two or more negative charges don't bind their last electrons, which only the basis holds in. CCSD(T) is a composite estimate of its basis limit in a vacuum, with ωB97M-V's solvation energy added: Hartree–Fock in quadruple zeta, MP2's correlation extrapolated from triple and quadruple zeta (both by PySCF), and Psi4's DLPNO-CCSD(T) less its local MP2 in triple zeta, with its normal cut-offs, but for a tight one on pairs and looser ones on triples. The bases are jun-cc-pV(n+d)Z for H, B to F and Al to Cl, cc-pwCVnZ for the d block, and aug-cc-pwCVnZ less its highest diffuse shell for the heavier p block, with core potentials from Cu on. The d block's outer cores and the heavier p block's d shells are correlated, and other cores are frozen. On 14 small reactions of ours, the local approximation was 0.014 eV (0.6% of their mean size) from canonical CCSD(T) on average, and at most 0.04 eV (3%), and bound every complex a little too weakly.", "charges_and_bond_orders": "Charges, Wiberg's bond orders (both in intrinsic atomic orbitals) and frontier levels are ωB97M-V's in SMD. Atoms are numbered by their lines in that point's own structure, and angles are in degrees.", "free_energies": "A free energy adds to each method's energy the zero-point and thermal terms of a rigid rotor and harmonic oscillator, with Grimme's free-rotor entropy for soft modes, at 1 mol/L. Each state is the lowest arrangement that was found for it, with no symmetry number or entropy of conformers, so values are for one bond. Changes of conformer and of hydrogen bonds, the moves of protons away from an intermediate's centre or within the reactants' and products' complexes, and a metal's uptake of water are all taken to be fast.", "barriers_and_rates": "The barrier is the largest rise in free energy along the path, from the separate reactants, their complex, or any intermediate that is reached before that rise's top. B3LYP-D4, with estimated thermal terms, judges which minima off the path are so reached. But where such a minimum seemed deep enough to raise the barrier, and its way in lay within about 30 kJ/mol of that top, ωB97M-V at 25 °C settles it for all methods. Every method's barrier is along the path that is lowest by ωB97M-V, which needn't be its own lowest. Rates are Eyring's, with no tunnelling or recrossing. The continuum is that of pure water at 25 °C at every temperature, which is a rough stand-in for a hot or concentrated bath, and its own entropy is counted in the energy. Bringing molecules together costs a gas's entropy here, so a barrier from the separate reactants probably grows too fast with temperature, by roughly 15 kJ/mol in 100 K, and these rates give no reliable activation energy."}, "known_errors": "These calculations missed their check against measurements, in every method. On 31 measured rates of molecules in water, ωB97M-V's barriers are 13 kJ/mol (17%) off on average, which is over a hundredfold in rate. It orders 49 of 53 clearly different pairs of molecules' rates rightly, but its differences are about as far off as the measured ones are large. Against 19 etch rates of Si, Ge and their compounds, each taken as one site's barrier, it's 27 kJ/mol (30%) off, and orders only 16 of 21 clear pairs rightly, so it doesn't predict selectivities. Its 22 activation energies are 30 kJ/mol (51%) too low on average. No molecule tested an oxidation, fluoride's attack on Si, or any bond of Si or Ge but Si–O, and nothing tested HfO₂, ZrO₂, a low-k film or any III–V compound but AlN. For Si–O bonds, ωB97M-V's barriers are 13 kJ/mol (19%) too high on average for four methylsiloxanes with H₃O⁺ and OH⁻, but 30 (30%) too low against six etch rates of silica. In our own tests, three new searches in place of the one, with an earlier and less thorough way of following them up, moved 102 barriers by 4 kJ/mol (6%) on average, 13 of them by over 10, and by at most 26. Converging and vibrating the structures again in a triple-zeta basis on every atom moved 21 smaller cases' barriers by 1.2 kJ/mol (1.4%) on average, and by at most 4. The forces leave out the grid's response. Adding it, on a finer grid, moved 34 structures' free energies by 0.3 kJ/mol on average (0.4% of a typical barrier), and by at most 3.", "separate_reactants": {"about": "The zero of every level is the cluster alone at 1 mol/L, and the etchant together with its waters at 1 mol/L, each in the continuum. That leaves out the coming together of HF and H₃PO₄ from a dilute bath, whose free energy is +3 kJ/mol by ωB97M-V at 1 mol/L, from three waters round each.", "cluster": {"centre": "Si2", "centre's_charge": 2.09, "centre's_neighbours": [{"atoms": "Si2–O3", "group": "OH, which leaves", "length_ang": 1.606, "bond_order": 0.8, "charge": -0.91, "hydrogen_bonds_accepted": 0}, {"atoms": "Si2–O1", "group": "OH", "length_ang": 1.606, "bond_order": 0.8, "charge": -0.91, "hydrogen_bonds_accepted": 0, "angle_from_the_leaving_atom": 106}, {"atoms": "Si2–F4", "group": "F", "length_ang": 1.599, "bond_order": 0.64, "charge": -0.58, "hydrogen_bonds_accepted": 0, "angle_from_the_leaving_atom": 112}, {"atoms": "Si2–F5", "group": "F", "length_ang": 1.599, "bond_order": 0.64, "charge": -0.58, "hydrogen_bonds_accepted": 0, "angle_from_the_leaving_atom": 112}], "highest_filled_eV": -12.436, "lowest_empty_eV": 0.574}, "etchant_with_its_waters": {"molecules": "H₃PO₄ + HF + 3 H₂O", "highest_filled_eV": -11.449}}, "mechanism": "associative: the centre takes a new group, and the bond breaks afterwards", "lowest_path_found": [{"point": "the reactants' complex", "molecules": "SiH₂O₂F₂ + H₃PO₄ + F⁻ + H₃O⁺ + 2 H₂O", "free_energy_at_25_C_kJ_per_mol": {"PBE0-D3(BJ)": 16.5, "r²SCAN-D4": 11.8, "LC-ωPBE-D3(BJ)": 25.6, "ωB97M-V in C-PCM": 36.9}, "energy_without_thermal_terms_by_ωB97M-V_kJ_per_mol": -42.2, "centre": "Si2", "centre's_charge": 2.06, "centre's_neighbours": [{"atoms": "Si2–O5", "group": "OH, which leaves", "length_ang": 1.611, "bond_order": 0.78, "charge": -0.91, "hydrogen_bonds_accepted": 1}, {"atoms": "Si2–O1", "group": "OH", "length_ang": 1.601, "bond_order": 0.83, "charge": -0.93, "hydrogen_bonds_accepted": 0, "angle_from_the_leaving_atom": 117}, {"atoms": "Si2–F3", "group": "F", "length_ang": 1.6, "bond_order": 0.64, "charge": -0.58, "hydrogen_bonds_accepted": 0, "angle_from_the_leaving_atom": 111}, {"atoms": "Si2–F4", "group": "F", "length_ang": 1.602, "bond_order": 0.63, "charge": -0.58, "hydrogen_bonds_accepted": 0, "angle_from_the_leaving_atom": 105}]}, {"point": "saddle 1", "what": "Between the two ends of its descents, Si2–F6 forms.", "unstable_mode_per_cm": "170i", "that_mode_mostly_changes": ["Si2–F6"], "free_energy_at_25_C_kJ_per_mol": {"ωB97M-V": 32.6, "PBE0-D3(BJ)": 34.5, "r²SCAN-D4": 25.4, "LC-ωPBE-D3(BJ)": 36.2, "ωB97M-V in C-PCM": 43.5}, "energy_without_thermal_terms_by_ωB97M-V_kJ_per_mol": -36.0, "centre": "Si2", "centre's_charge": 2.01, "centre's_neighbours": [{"atoms": "Si2–O5", "group": "OH, which leaves", "length_ang": 1.634, "bond_order": 0.76, "charge": -0.92, "hydrogen_bonds_accepted": 0}, {"atoms": "Si2–O1", "group": "OH", "length_ang": 1.616, "bond_order": 0.8, "charge": -0.92, "hydrogen_bonds_accepted": 0, "angle_from_the_leaving_atom": 123}, {"atoms": "Si2–F3", "group": "F", "length_ang": 1.633, "bond_order": 0.57, "charge": -0.62, "hydrogen_bonds_accepted": 0, "angle_from_the_leaving_atom": 97}, {"atoms": "Si2–F4", "group": "F", "length_ang": 1.613, "bond_order": 0.61, "charge": -0.59, "hydrogen_bonds_accepted": 0, "angle_from_the_leaving_atom": 116}, {"atoms": "Si2–F6", "group": "F", "length_ang": 2.225, "bond_order": 0.2, "charge": -0.6, "hydrogen_bonds_accepted": 2, "angle_from_the_leaving_atom": 81}]}, {"point": "intermediate 1", "what": "an adduct", "molecules": "SiH₂O₂F₃⁻ + H₃PO₄ + H₃O⁺ + 2 H₂O", "free_energy_at_25_C_kJ_per_mol": {"ωB97M-V": 4.4, "PBE0-D3(BJ)": 2.9, "r²SCAN-D4": -3.0, "LC-ωPBE-D3(BJ)": 4.9, "ωB97M-V in C-PCM": 8.4}, "energy_without_thermal_terms_by_ωB97M-V_kJ_per_mol": -69.2, "centre": "Si2", "centre's_charge": 2.02, "centre's_neighbours": [{"atoms": "Si2–O5", "group": "OH, which leaves", "length_ang": 1.679, "bond_order": 0.67, "charge": -0.86, "hydrogen_bonds_accepted": 1}, {"atoms": "Si2–O1", "group": "OH", "length_ang": 1.679, "bond_order": 0.67, "charge": -0.85, "hydrogen_bonds_accepted": 1, "angle_from_the_leaving_atom": 122}, {"atoms": "Si2–F3", "group": "F", "length_ang": 1.634, "bond_order": 0.6, "charge": -0.6, "hydrogen_bonds_accepted": 0, "angle_from_the_leaving_atom": 119}, {"atoms": "Si2–F4", "group": "F", "length_ang": 1.696, "bond_order": 0.52, "charge": -0.65, "hydrogen_bonds_accepted": 0, "angle_from_the_leaving_atom": 92}, {"atoms": "Si2–F6", "group": "F", "length_ang": 1.702, "bond_order": 0.48, "charge": -0.62, "hydrogen_bonds_accepted": 1, "angle_from_the_leaving_atom": 89}]}, {"point": "saddle 2", "what": "Between the two ends of its descents, H19 moves from O14 to O5.", "unstable_mode_per_cm": "415i", "that_mode_mostly_changes": ["O14–H19", "O5–H19"], "free_energy_at_25_C_kJ_per_mol": {"ωB97M-V": 14.6, "PBE0-D3(BJ)": 13.3, "r²SCAN-D4": 3.9, "LC-ωPBE-D3(BJ)": 14.3, "ωB97M-V in C-PCM": 20.7}, "energy_without_thermal_terms_by_ωB97M-V_kJ_per_mol": -50.2, "centre": "Si2", "centre's_charge": 2.03, "centre's_neighbours": [{"atoms": "Si2–O5", "group": "OH₂, which leaves", "length_ang": 1.7, "bond_order": 0.61, "charge": -0.78, "hydrogen_bonds_accepted": 0}, {"atoms": "Si2–O1", "group": "OH", "length_ang": 1.677, "bond_order": 0.68, "charge": -0.86, "hydrogen_bonds_accepted": 1, "angle_from_the_leaving_atom": 120}, {"atoms": "Si2–F3", "group": "F", "length_ang": 1.629, "bond_order": 0.61, "charge": -0.59, "hydrogen_bonds_accepted": 0, "angle_from_the_leaving_atom": 118}, {"atoms": "Si2–F4", "group": "F", "length_ang": 1.685, "bond_order": 0.52, "charge": -0.64, "hydrogen_bonds_accepted": 0, "angle_from_the_leaving_atom": 89}, {"atoms": "Si2–F6", "group": "F", "length_ang": 1.698, "bond_order": 0.5, "charge": -0.62, "hydrogen_bonds_accepted": 1, "angle_from_the_leaving_atom": 90}], "other_changing_bonds": [{"atoms": "O5–H19", "length_ang": 1.16, "bond_order": 0.46}, {"atoms": "O14–H19", "length_ang": 1.257, "bond_order": 0.37}]}, {"point": "intermediate 2", "what": "an adduct", "molecules": "SiH₃O₂F₃ + H₃PO₄ + 3 H₂O", "free_energy_at_25_C_kJ_per_mol": {"ωB97M-V": 12.6, "PBE0-D3(BJ)": 11.8, "r²SCAN-D4": 7.5, "LC-ωPBE-D3(BJ)": 14.2, "ωB97M-V in C-PCM": 13.4}, "energy_without_thermal_terms_by_ωB97M-V_kJ_per_mol": -57.6, "centre": "Si2", "centre's_charge": 2.04, "centre's_neighbours": [{"atoms": "Si2–O5", "group": "OH₂, which leaves", "length_ang": 1.825, "bond_order": 0.45, "charge": -0.72, "hydrogen_bonds_accepted": 0}, {"atoms": "Si2–O1", "group": "OH", "length_ang": 1.656, "bond_order": 0.71, "charge": -0.88, "hydrogen_bonds_accepted": 1, "angle_from_the_leaving_atom": 90}, {"atoms": "Si2–F3", "group": "F", "length_ang": 1.673, "bond_order": 0.55, "charge": -0.63, "hydrogen_bonds_accepted": 0, "angle_from_the_leaving_atom": 176}, {"atoms": "Si2–F4", "group": "F", "length_ang": 1.626, "bond_order": 0.6, "charge": -0.6, "hydrogen_bonds_accepted": 0, "angle_from_the_leaving_atom": 87}, {"atoms": "Si2–F6", "group": "F", "length_ang": 1.627, "bond_order": 0.6, "charge": -0.6, "hydrogen_bonds_accepted": 0, "angle_from_the_leaving_atom": 86}]}, {"point": "saddle 3", "what": "Between the two ends of its descents, Si2–O5 breaks.", "unstable_mode_per_cm": "140i", "that_mode_mostly_changes": ["Si2–O5"], "free_energy_at_25_C_kJ_per_mol": {"ωB97M-V": 22.5, "PBE0-D3(BJ)": 26.9, "r²SCAN-D4": 19.4, "LC-ωPBE-D3(BJ)": 28.5, "ωB97M-V in C-PCM": 28.3}, "energy_without_thermal_terms_by_ωB97M-V_kJ_per_mol": -44.3, "centre": "Si2", "centre's_charge": 2.06, "centre's_neighbours": [{"atoms": "Si2–O5", "group": "OH₂, which leaves", "length_ang": 2.196, "bond_order": 0.25, "charge": -0.69, "hydrogen_bonds_accepted": 1}, {"atoms": "Si2–O1", "group": "OH", "length_ang": 1.613, "bond_order": 0.79, "charge": -0.9, "hydrogen_bonds_accepted": 1, "angle_from_the_leaving_atom": 86}, {"atoms": "Si2–F3", "group": "F", "length_ang": 1.604, "bond_order": 0.63, "charge": -0.58, "hydrogen_bonds_accepted": 0, "angle_from_the_leaving_atom": 82}, {"atoms": "Si2–F4", "group": "F", "length_ang": 1.629, "bond_order": 0.59, "charge": -0.61, "hydrogen_bonds_accepted": 0, "angle_from_the_leaving_atom": 176}, {"atoms": "Si2–F6", "group": "F", "length_ang": 1.605, "bond_order": 0.63, "charge": -0.58, "hydrogen_bonds_accepted": 0, "angle_from_the_leaving_atom": 80}], "other_imaginary_modes_counted_as_real_per_cm": ["149i"]}, {"point": "the products' complex", "molecules": "SiHOF₃ + H₃PO₄ + 4 H₂O", "free_energy_at_25_C_kJ_per_mol": {"ωB97M-V": 10.4, "PBE0-D3(BJ)": 7.2, "r²SCAN-D4": 2.6, "LC-ωPBE-D3(BJ)": 14.3, "ωB97M-V in C-PCM": 12.3}, "energy_without_thermal_terms_by_ωB97M-V_kJ_per_mol": -50.9, "centre": "Si2", "centre's_charge": 2.13, "centre's_neighbours": [{"atoms": "Si2–O5", "group": "OH₂, which leaves", "length_ang": 3.608, "bond_order": 0, "charge": -0.77, "hydrogen_bonds_accepted": 1}, {"atoms": "Si2–O1", "group": "OH", "length_ang": 1.586, "bond_order": 0.85, "charge": -0.92, "hydrogen_bonds_accepted": 1}, {"atoms": "Si2–F3", "group": "F", "length_ang": 1.588, "bond_order": 0.65, "charge": -0.57, "hydrogen_bonds_accepted": 0}, {"atoms": "Si2–F4", "group": "F", "length_ang": 1.587, "bond_order": 0.66, "charge": -0.57, "hydrogen_bonds_accepted": 0}, {"atoms": "Si2–F6", "group": "F", "length_ang": 1.588, "bond_order": 0.65, "charge": -0.57, "hydrogen_bonds_accepted": 0}]}], "barrier": {"at_25_C_kJ_per_mol": {"ωB97M-V": 32.6, "PBE0-D3(BJ)": 34.5, "r²SCAN-D4": 25.4, "LC-ωPBE-D3(BJ)": 36.2, "ωB97M-V in C-PCM": 43.5}, "range_over_the_methods_kJ_per_mol": 18.1, "that_range_as_percent_of_ωB97M-V's_barrier": 55, "by_ωB97M-V_it_runs": "from the separate reactants to saddle 1", "its_parts_by_ωB97M-V_kJ_per_mol": {"energy_in_a_vacuum": 2.1, "the_continuum": -38.1, "zero_point_energy": 13.4, "thermal_enthalpy": -2.6, "minus_T_times_entropy": 57.8}, "the_same_rise_by_the_structures'_B3LYP-D4_kJ_per_mol": 28.9}, "rates": [{"celsius": 25, "barrier_by_ωB97M-V_kJ_per_mol": 32.6, "log10_of_the_rate_per_second_with_1_mol_per_L_of_etchant_with_its_parts_together": {"ωB97M-V": 7.1, "PBE0-D3(BJ)": 6.8, "r²SCAN-D4": 8.3, "LC-ωPBE-D3(BJ)": 6.4, "ωB97M-V in C-PCM": 5.2}}, {"celsius": 80, "barrier_by_ωB97M-V_kJ_per_mol": 43.7, "log10_of_the_rate_per_second_with_1_mol_per_L_of_etchant_with_its_parts_together": {"ωB97M-V": 6.4, "PBE0-D3(BJ)": 6.1, "r²SCAN-D4": 7.5, "LC-ωPBE-D3(BJ)": 5.9, "ωB97M-V in C-PCM": 4.8}}, {"celsius": 160, "barrier_by_ωB97M-V_kJ_per_mol": 59.9, "log10_of_the_rate_per_second_with_1_mol_per_L_of_etchant_with_its_parts_together": {"ωB97M-V": 5.7, "PBE0-D3(BJ)": 5.5, "r²SCAN-D4": 6.6, "LC-ωPBE-D3(BJ)": 5.3, "ωB97M-V in C-PCM": 4.4}}], "ways_into_side_wells": [{"from": "the reactants' complex", "to": "an adduct", "point": "saddle 4", "what": "Between the two ends of its descents, Si2–O11 forms and H26 moves from F6 to O13.", "unstable_mode_per_cm": "64i", "that_mode_mostly_changes": ["Si2–O11"], "free_energy_at_25_C_kJ_per_mol": {"ωB97M-V": 36.1, "PBE0-D3(BJ)": 38.2, "r²SCAN-D4": 31.9, "LC-ωPBE-D3(BJ)": 39.3, "ωB97M-V in C-PCM": 40.2}, "energy_without_thermal_terms_by_ωB97M-V_kJ_per_mol": -22.9, "centre": "Si2", "centre's_charge": 2.04, "centre's_neighbours": [{"atoms": "Si2–O5", "group": "OH, which leaves", "length_ang": 1.629, "bond_order": 0.74, "charge": -0.88, "hydrogen_bonds_accepted": 1}, {"atoms": "Si2–O1", "group": "OH", "length_ang": 1.622, "bond_order": 0.78, "charge": -0.9, "hydrogen_bonds_accepted": 1, "angle_from_the_leaving_atom": 120}, {"atoms": "Si2–F3", "group": "F", "length_ang": 1.611, "bond_order": 0.62, "charge": -0.59, "hydrogen_bonds_accepted": 0, "angle_from_the_leaving_atom": 105}, {"atoms": "Si2–F4", "group": "F", "length_ang": 1.597, "bond_order": 0.64, "charge": -0.57, "hydrogen_bonds_accepted": 0, "angle_from_the_leaving_atom": 112}, {"atoms": "Si2–O11", "group": "O(P)", "length_ang": 2.543, "bond_order": 0.12, "charge": -1.03, "hydrogen_bonds_accepted": 0, "angle_from_the_leaving_atom": 77}], "other_changing_bonds": [{"atoms": "F6–H26", "length_ang": 1.096, "bond_order": 0.45}, {"atoms": "O13–H26", "length_ang": 1.263, "bond_order": 0.37}]}, {"from": "an adduct", "to": "an adduct", "point": "saddle 5", "what": "Between the two ends of its descents, Si2–F6 forms, H16 moves from O13 to O5 and H22 moves from F6 to O9.", "unstable_mode_per_cm": "132i", "that_mode_mostly_changes": ["Si2–F6", "O9–H22"], "free_energy_at_25_C_kJ_per_mol": {"ωB97M-V": 55.2, "PBE0-D3(BJ)": 58.9, "r²SCAN-D4": 48.6, "LC-ωPBE-D3(BJ)": 55.0, "ωB97M-V in C-PCM": 58.1}, "energy_without_thermal_terms_by_ωB97M-V_kJ_per_mol": -9.5, "centre": "Si2", "centre's_charge": 1.96, "centre's_neighbours": [{"atoms": "Si2–O5", "group": "OH₂, which leaves", "length_ang": 1.809, "bond_order": 0.47, "charge": -0.7, "hydrogen_bonds_accepted": 0}, {"atoms": "Si2–O1", "group": "OH", "length_ang": 1.689, "bond_order": 0.67, "charge": -0.88, "hydrogen_bonds_accepted": 1, "angle_from_the_leaving_atom": 163}, {"atoms": "Si2–F3", "group": "F", "length_ang": 1.663, "bond_order": 0.55, "charge": -0.62, "hydrogen_bonds_accepted": 0, "angle_from_the_leaving_atom": 85}, {"atoms": "Si2–F4", "group": "F", "length_ang": 1.638, "bond_order": 0.57, "charge": -0.61, "hydrogen_bonds_accepted": 0, "angle_from_the_leaving_atom": 95}, {"atoms": "Si2–F6", "group": "FH", "length_ang": 2.32, "bond_order": 0.16, "charge": -0.55, "hydrogen_bonds_accepted": 0, "angle_from_the_leaving_atom": 79}, {"atoms": "Si2–O11", "group": "O(P)", "length_ang": 1.732, "bond_order": 0.55, "charge": -0.98, "hydrogen_bonds_accepted": 0, "angle_from_the_leaving_atom": 86}], "other_changing_bonds": [{"atoms": "O5–H16", "length_ang": 1.049, "bond_order": 0.6}, {"atoms": "F6–H22", "length_ang": 1.062, "bond_order": 0.48}, {"atoms": "O9–H22", "length_ang": 1.308, "bond_order": 0.33}, {"atoms": "O13–H16", "length_ang": 1.456, "bond_order": 0.23}]}, {"from": "an adduct", "to": "an adduct", "point": "saddle 6", "what": "Between the two ends of its descents, H17 moves from O10 to O12 and H24 moves from O12 to O1.", "unstable_mode_per_cm": "224i", "that_mode_mostly_changes": ["O12–H17", "O10–H17"], "free_energy_at_25_C_kJ_per_mol": {"ωB97M-V": 7.5, "PBE0-D3(BJ)": 14.2, "r²SCAN-D4": 2.8, "LC-ωPBE-D3(BJ)": 7.7, "ωB97M-V in C-PCM": 12.1}, "energy_without_thermal_terms_by_ωB97M-V_kJ_per_mol": -58.9, "centre": "Si2", "centre's_charge": 1.95, "centre's_neighbours": [{"atoms": "Si2–O5", "group": "OH₂, which leaves", "length_ang": 1.937, "bond_order": 0.38, "charge": -0.68, "hydrogen_bonds_accepted": 0}, {"atoms": "Si2–O1", "group": "OH", "length_ang": 1.724, "bond_order": 0.6, "charge": -0.88, "hydrogen_bonds_accepted": 1, "angle_from_the_leaving_atom": 179}, {"atoms": "Si2–F3", "group": "F", "length_ang": 1.682, "bond_order": 0.53, "charge": -0.64, "hydrogen_bonds_accepted": 0, "angle_from_the_leaving_atom": 85}, {"atoms": "Si2–F4", "group": "F", "length_ang": 1.707, "bond_order": 0.49, "charge": -0.62, "hydrogen_bonds_accepted": 1, "angle_from_the_leaving_atom": 87}, {"atoms": "Si2–F6", "group": "F", "length_ang": 1.677, "bond_order": 0.52, "charge": -0.64, "hydrogen_bonds_accepted": 0, "angle_from_the_leaving_atom": 89}, {"atoms": "Si2–O11", "group": "O(P)", "length_ang": 1.78, "bond_order": 0.47, "charge": -0.97, "hydrogen_bonds_accepted": 0, "angle_from_the_leaving_atom": 84}], "other_changing_bonds": [{"atoms": "O10–H17", "length_ang": 1.126, "bond_order": 0.5}, {"atoms": "O12–H17", "length_ang": 1.306, "bond_order": 0.33}]}, {"from": "an adduct", "to": "an adduct", "point": "saddle 7", "what": "Between the two ends of its descents, Si2–O11 forms and H18 moves from O7 to O14.", "unstable_mode_per_cm": "43i", "that_mode_mostly_changes": ["Si2–O11"], "free_energy_at_25_C_kJ_per_mol": {"ωB97M-V": 32.5, "PBE0-D3(BJ)": 40.2, "r²SCAN-D4": 30.4, "LC-ωPBE-D3(BJ)": 37.3, "ωB97M-V in C-PCM": 43.1}, "energy_without_thermal_terms_by_ωB97M-V_kJ_per_mol": -40.3, "centre": "Si2", "centre's_charge": 2.02, "centre's_neighbours": [{"atoms": "Si2–O5", "group": "OH, which leaves", "length_ang": 1.689, "bond_order": 0.66, "charge": -0.87, "hydrogen_bonds_accepted": 1}, {"atoms": "Si2–O1", "group": "OH₂", "length_ang": 1.8, "bond_order": 0.47, "charge": -0.71, "hydrogen_bonds_accepted": 0, "angle_from_the_leaving_atom": 86}, {"atoms": "Si2–F3", "group": "F", "length_ang": 1.666, "bond_order": 0.56, "charge": -0.62, "hydrogen_bonds_accepted": 0, "angle_from_the_leaving_atom": 92}, {"atoms": "Si2–F4", "group": "F", "length_ang": 1.626, "bond_order": 0.59, "charge": -0.61, "hydrogen_bonds_accepted": 0, "angle_from_the_leaving_atom": 106}, {"atoms": "Si2–F6", "group": "F", "length_ang": 1.641, "bond_order": 0.58, "charge": -0.61, "hydrogen_bonds_accepted": 0, "angle_from_the_leaving_atom": 150}, {"atoms": "Si2–O11", "group": "O(P)", "length_ang": 2.894, "bond_order": 0.07, "charge": -1.06, "hydrogen_bonds_accepted": 0, "angle_from_the_leaving_atom": 78}], "other_changing_bonds": [{"atoms": "O7–H18", "length_ang": 1.038, "bond_order": 0.63}, {"atoms": "O14–H18", "length_ang": 1.504, "bond_order": 0.2}]}, {"from": "intermediate 2", "to": "an adduct", "point": "saddle 8", "what": "Between the two ends of its descents, Si2–O11 forms and H18 moves from O7 to O1.", "unstable_mode_per_cm": "52i", "that_mode_mostly_changes": ["Si2–O11"], "free_energy_at_25_C_kJ_per_mol": {"ωB97M-V": 31.3, "PBE0-D3(BJ)": 41.0, "r²SCAN-D4": 29.1, "LC-ωPBE-D3(BJ)": 37.4, "ωB97M-V in C-PCM": 36.1}, "energy_without_thermal_terms_by_ωB97M-V_kJ_per_mol": -36.0, "centre": "Si2", "centre's_charge": 2.01, "centre's_neighbours": [{"atoms": "Si2–O5", "group": "OH₂, which leaves", "length_ang": 1.764, "bond_order": 0.53, "charge": -0.71, "hydrogen_bonds_accepted": 0}, {"atoms": "Si2–O1", "group": "OH", "length_ang": 1.7, "bond_order": 0.65, "charge": -0.86, "hydrogen_bonds_accepted": 1, "angle_from_the_leaving_atom": 156}, {"atoms": "Si2–F3", "group": "F", "length_ang": 1.63, "bond_order": 0.59, "charge": -0.61, "hydrogen_bonds_accepted": 0, "angle_from_the_leaving_atom": 100}, {"atoms": "Si2–F4", "group": "F", "length_ang": 1.663, "bond_order": 0.55, "charge": -0.63, "hydrogen_bonds_accepted": 0, "angle_from_the_leaving_atom": 87}, {"atoms": "Si2–F6", "group": "F", "length_ang": 1.669, "bond_order": 0.53, "charge": -0.61, "hydrogen_bonds_accepted": 1, "angle_from_the_leaving_atom": 87}, {"atoms": "Si2–O11", "group": "O(P)", "length_ang": 2.675, "bond_order": 0.1, "charge": -1.05, "hydrogen_bonds_accepted": 0, "angle_from_the_leaving_atom": 76}], "other_imaginary_modes_counted_as_real_per_cm": ["24i"]}, {"from": "intermediate 1", "to": "an adduct", "point": "saddle 9", "what": "Between the two ends of its descents, Si2–O11 forms, H16 moves from O13 to O5 and H18 moves from O7 to O1.", "unstable_mode_per_cm": "67i", "that_mode_mostly_changes": ["Si2–O11"], "free_energy_at_25_C_kJ_per_mol": {"ωB97M-V": 31.9, "PBE0-D3(BJ)": 42.2, "r²SCAN-D4": 29.0, "LC-ωPBE-D3(BJ)": 39.0, "ωB97M-V in C-PCM": 36.3}, "energy_without_thermal_terms_by_ωB97M-V_kJ_per_mol": -36.1, "centre": "Si2", "centre's_charge": 2.0, "centre's_neighbours": [{"atoms": "Si2–O5", "group": "OH₂, which leaves", "length_ang": 1.786, "bond_order": 0.51, "charge": -0.71, "hydrogen_bonds_accepted": 0}, {"atoms": "Si2–O1", "group": "OH", "length_ang": 1.706, "bond_order": 0.64, "charge": -0.86, "hydrogen_bonds_accepted": 1, "angle_from_the_leaving_atom": 161}, {"atoms": "Si2–F3", "group": "F", "length_ang": 1.631, "bond_order": 0.58, "charge": -0.61, "hydrogen_bonds_accepted": 0, "angle_from_the_leaving_atom": 97}, {"atoms": "Si2–F4", "group": "F", "length_ang": 1.661, "bond_order": 0.55, "charge": -0.62, "hydrogen_bonds_accepted": 0, "angle_from_the_leaving_atom": 87}, {"atoms": "Si2–F6", "group": "F", "length_ang": 1.663, "bond_order": 0.53, "charge": -0.6, "hydrogen_bonds_accepted": 1, "angle_from_the_leaving_atom": 86}, {"atoms": "Si2–O11", "group": "O(P)", "length_ang": 2.585, "bond_order": 0.12, "charge": -1.02, "hydrogen_bonds_accepted": 1, "angle_from_the_leaving_atom": 79}], "other_changing_bonds": [{"atoms": "O1–H18", "length_ang": 1.549, "bond_order": 0.17}, {"atoms": "O5–H16", "length_ang": 1.027, "bond_order": 0.64}, {"atoms": "O7–H18", "length_ang": 1.023, "bond_order": 0.66}, {"atoms": "O13–H16", "length_ang": 1.544, "bond_order": 0.18}]}, {"from": "intermediate 1", "to": "an adduct", "point": "saddle 10", "what": "Between the two ends of its descents, Si2–O11 forms and H18 moves from O7 to O1.", "unstable_mode_per_cm": "92i", "that_mode_mostly_changes": ["Si2–O11"], "free_energy_at_25_C_kJ_per_mol": {"ωB97M-V": 42.3, "PBE0-D3(BJ)": 48.0, "r²SCAN-D4": 34.3, "LC-ωPBE-D3(BJ)": 46.0, "ωB97M-V in C-PCM": 50.5}, "energy_without_thermal_terms_by_ωB97M-V_kJ_per_mol": -35.6, "centre": "Si2", "centre's_charge": 1.96, "centre's_neighbours": [{"atoms": "Si2–O5", "group": "OH, which leaves", "length_ang": 1.737, "bond_order": 0.58, "charge": -0.83, "hydrogen_bonds_accepted": 1}, {"atoms": "Si2–O1", "group": "OH", "length_ang": 1.745, "bond_order": 0.58, "charge": -0.84, "hydrogen_bonds_accepted": 1, "angle_from_the_leaving_atom": 168}, {"atoms": "Si2–F3", "group": "F", "length_ang": 1.658, "bond_order": 0.55, "charge": -0.63, "hydrogen_bonds_accepted": 0, "angle_from_the_leaving_atom": 96}, {"atoms": "Si2–F4", "group": "F", "length_ang": 1.677, "bond_order": 0.53, "charge": -0.63, "hydrogen_bonds_accepted": 0, "angle_from_the_leaving_atom": 91}, {"atoms": "Si2–F6", "group": "F", "length_ang": 1.685, "bond_order": 0.51, "charge": -0.61, "hydrogen_bonds_accepted": 1, "angle_from_the_leaving_atom": 88}, {"atoms": "Si2–O11", "group": "O(P)", "length_ang": 2.256, "bond_order": 0.23, "charge": -0.98, "hydrogen_bonds_accepted": 1, "angle_from_the_leaving_atom": 84}], "other_changing_bonds": [{"atoms": "O1–H18", "length_ang": 1.447, "bond_order": 0.23}, {"atoms": "O7–H18", "length_ang": 1.056, "bond_order": 0.6}]}], "net_reaction": {"about": "That bond's reaction with the neutral reagent, between separate molecules in the continuum with no explicit water, each at 1 mol/L but for water, which is pure. Against eight measured equilibria, ωB97M-V's net reactions are 28 kJ/mol (109%) too favourable for the four in which HF replaces a borate's OH, and 6 (47%) off on average for the rest. Against the NBS tables (Wagman et al., J. Phys. Chem. Ref. Data 11, Suppl. 2, 1982), ωB97M-V in SMD hydrates a lone HF 14 kJ/mol (43%) too weakly, and a water 4 kJ/mol (16%) too strongly, which by itself makes the side with HF too high.", "smiles": "F + O[Si](O)(F)F >> O + O[Si](F)(F)F", "free_energy_at_25_C_kJ_per_mol": {"ωB97M-V": -19.9, "PBE0-D3(BJ)": -18.9, "r²SCAN-D4": -22.8, "LC-ωPBE-D3(BJ)": -18.0, "CCSD(T)": -22.4, "ωB97M-V in C-PCM": -17.2}, "energy_without_thermal_terms_by_ωB97M-V_kJ_per_mol": -29.2}, "other_saddles_or_held_points": {"about": "These are the structures' own B3LYP-D4 energies, with no thermal terms, above the reactants' complex. None is on the paths above.", "list": [{"between": ["an adduct", "an adduct"], "is_a_saddle": true, "energy_kJ_per_mol": 55.1, "changing_bonds_ang": ["O–H 1.51", "Si–F 2.51", "F–H 1.05", "O–H 1.39", "O–H 1.31", "O–H 1.09", "O–H 1.04"]}]}, "starts_in_the_search": 9456, "doubts": ["Some of these results are doubtful; see the notes after them."], "series": ["Si–OH, with OH or F on the centre, in which what changes is the number of F groups on the centre", "Si(OH)F₂–OH with each etchant"], "structures_ang": {"the separate cluster": ["O 0.055 1.149 -0.983", "Si -0.096 0.006 0.135", "O 0.892 -1.186 -0.295", "F 0.244 0.556 1.598", "F -1.608 -0.497 0.266", "H -0.466 1.967 -0.954", "H 0.980 -1.995 0.233"], "the reactants' complex": ["O -1.105 0.713 2.405", "Si -2.372 0.183 1.581", "F -3.617 1.083 2.027", "F -2.790 -1.300 2.019", "O -2.230 0.134 -0.023", "F -0.891 1.784 -1.317", "O 2.410 0.180 -0.810", "P 1.939 0.947 0.474", "O 1.102 2.187 0.050", "O 3.258 1.509 1.127", "O 1.262 0.065 1.474", "O -0.934 -1.881 -1.181", "O 0.567 -2.450 0.743", "O 0.435 -0.120 -2.510", "H -0.182 0.482 2.091", "H -1.722 0.858 -0.541", "H 0.856 -1.561 1.076", "H 1.704 0.031 -1.518", "H 0.241 2.031 -0.523", "H 3.789 2.106 0.571", "H -0.372 -1.312 -1.807", "H -1.569 -1.222 -0.772", "H -0.303 -2.172 -0.384", "H 0.072 -2.858 1.471", "H -0.112 0.671 -2.251", "H 0.565 -0.090 -3.471"], "saddle 1": ["O -1.288 -0.102 2.321", "Si -2.586 0.627 1.691", "F -3.632 0.353 2.914", "F -3.366 -0.207 0.552", "O -2.763 2.250 1.632", "F -1.294 1.066 -0.066", "O 2.756 -0.078 -0.684", "P 1.984 0.454 0.568", "O 1.117 1.683 0.136", "O 3.197 1.026 1.401", "O 1.184 -0.571 1.300", "O -0.138 -2.569 0.029", "O -0.962 -0.847 -1.630", "O 1.307 -0.282 -2.880", "H -0.423 -0.195 1.856", "H -2.261 2.687 0.927", "H -1.147 -0.044 -1.021", "H 2.220 -0.165 -1.532", "H 0.119 1.487 0.061", "H 2.980 1.284 2.314", "H 0.444 -1.955 0.541", "H 0.453 -3.232 -0.363", "H -0.658 -1.615 -0.995", "H -0.153 -0.614 -2.178", "H 1.308 0.539 -3.402", "H 1.602 -0.979 -3.491"], "intermediate 1": ["O 2.342 -1.015 0.181", "Si 1.585 -1.772 -1.111", "F 1.522 -3.404 -1.144", "F 3.033 -1.804 -1.994", "O 0.808 -0.911 -2.326", "F 0.135 -1.748 -0.220", "O 1.269 0.367 2.045", "P 0.440 1.639 1.681", "O -1.036 1.366 2.124", "O 0.919 2.803 2.636", "O 0.607 2.093 0.273", "O -2.009 -0.814 1.112", "O -2.981 0.545 -1.053", "O -0.619 1.181 -1.773", "H 3.281 -0.810 0.050", "H -0.107 0.339 -2.017", "H 0.860 2.621 3.591", "H 1.692 -0.167 1.281", "H 1.364 -0.717 -3.097", "H -0.158 1.564 -0.942", "H -1.246 -1.271 0.697", "H -1.441 0.501 1.776", "H -2.811 -0.028 -0.267", "H -2.430 -1.455 1.707", "H -1.583 0.916 -1.514", "H -3.437 -0.020 -1.696"], "saddle 2": ["O 1.823 -1.455 0.267", "Si 0.881 -1.765 -1.085", "F 0.911 -3.220 -1.817", "F 2.089 -1.202 -2.117", "O -0.159 -0.571 -1.703", "F -0.359 -2.317 -0.064", "O 1.154 0.307 2.090", "P 0.613 1.671 1.534", "O -0.908 1.514 1.237", "O 0.627 2.634 2.791", "O 1.379 2.209 0.378", "O -2.003 -0.794 1.480", "O -2.675 -0.319 -1.173", "O 0.610 1.684 -2.083", "H 2.727 -1.171 0.054", "H -1.149 -0.532 -1.461", "H 1.498 3.005 3.018", "H 1.391 -0.392 1.402", "H 0.228 0.494 -1.950", "H 1.370 1.728 -2.686", "H -1.376 -1.463 1.133", "H -1.332 0.600 1.406", "H -2.763 -0.501 -0.214", "H -2.300 -1.106 2.349", "H 0.945 1.948 -1.172", "H -3.223 -0.987 -1.614"], "intermediate 2": ["O 2.258 -0.363 0.851", "Si 2.701 1.112 0.242", "F 4.180 1.130 1.024", "F 3.422 1.182 -1.214", "O 1.116 1.219 -0.657", "F 2.248 2.484 0.992", "O -1.718 -1.798 -3.341", "P -1.065 -1.118 -2.074", "O -2.103 -0.011 -1.653", "O -1.107 -2.284 -1.052", "O 0.297 -0.556 -2.322", "O -0.053 -1.798 1.162", "O -1.279 1.506 0.347", "O -1.708 -0.030 2.529", "H -0.660 -2.080 -0.115", "H 0.263 1.409 -0.159", "H -0.651 -1.218 1.687", "H -1.735 -1.244 -4.141", "H 0.873 0.507 -1.342", "H -1.390 0.278 3.392", "H 0.766 -1.265 1.020", "H -1.817 0.599 -0.902", "H -1.660 2.394 0.428", "H 2.920 -0.783 1.422", "H -2.628 -0.303 2.678", "H -1.469 1.031 1.198"], "saddle 3": ["O 1.740 -0.862 1.190", "Si 2.094 -2.233 0.417", "F 1.637 -3.649 1.016", "F 3.663 -2.331 0.844", "O 0.014 -2.193 -0.288", "F 2.334 -2.247 -1.170", "O -2.230 1.869 0.013", "P -0.816 1.225 0.056", "O -0.683 0.255 -1.184", "O 0.180 2.407 -0.206", "O -0.577 0.500 1.341", "O 2.641 1.621 0.087", "O -2.928 3.202 -2.071", "O -1.624 -2.002 1.736", "H 0.836 -0.454 1.259", "H -0.179 -2.906 -0.919", "H 2.516 0.765 0.547", "H -2.488 2.392 -0.828", "H -0.442 -0.684 -0.944", "H -0.670 -2.268 0.453", "H 3.147 2.172 0.704", "H 1.163 2.154 -0.111", "H -2.208 3.777 -2.380", "H -3.113 2.613 -2.821", "H -1.437 -1.034 1.725", "H -2.569 -2.087 1.535"], "the products' complex": ["O -0.176 0.085 -2.492", "Si -1.760 0.125 -2.555", "F -2.445 0.650 -1.221", "F -2.216 1.096 -3.725", "O -1.078 -2.172 0.142", "F -2.432 -1.280 -2.868", "O 0.085 1.330 1.015", "P 1.400 0.595 0.562", "O 1.107 -0.541 -0.379", "O 2.191 0.150 1.831", "O 2.305 1.698 -0.061", "O -1.564 -0.390 2.086", "O 1.645 2.299 -2.481", "O 0.676 -0.879 3.631", "H 0.342 -0.212 -1.659", "H -0.873 -3.079 0.414", "H 1.005 1.596 -2.715", "H -0.625 0.729 1.416", "H 1.624 -0.296 2.565", "H 0.806 -1.834 3.745", "H -2.491 -0.187 2.283", "H -0.208 -1.742 -0.019", "H 2.083 1.951 -1.030", "H -1.556 -1.119 1.409", "H -0.216 -0.782 3.222", "H 2.372 2.208 -3.118"], "saddle 4": ["O 2.475 -1.156 -0.967", "Si 1.018 -1.796 -1.278", "F 1.414 -3.162 -2.036", "F 0.256 -2.355 0.009", "O 0.005 -1.030 -2.298", "F -2.860 -0.775 0.453", "O 1.424 0.691 2.350", "P 0.233 0.742 1.343", "O -0.852 -0.206 1.981", "O -0.260 2.228 1.497", "O 0.558 0.392 -0.066", "O 3.025 -1.322 2.046", "O -2.253 0.361 -1.523", "O -1.769 2.899 -0.572", "H 2.406 -0.245 -0.625", "H -1.401 -0.044 -1.814", "H -0.843 2.537 0.739", "H 2.039 -0.118 2.254", "H -0.164 -1.443 -3.161", "H -2.602 3.344 -0.343", "H 2.681 -2.138 2.444", "H -1.632 -0.438 1.396", "H -2.048 1.292 -1.255", "H 3.066 -1.507 1.090", "H -1.319 3.503 -1.187", "H -2.598 -0.254 -0.475"], "saddle 5": ["O 1.564 -2.197 0.387", "Si 0.535 -1.562 -0.792", "F -0.031 -3.063 -1.232", "F 1.563 -1.335 -2.047", "O -0.925 -0.920 -1.647", "F -1.081 -1.843 0.848", "O 1.798 1.128 1.856", "P 0.443 0.858 1.147", "O -0.579 0.147 2.009", "O 0.002 2.301 0.757", "O 0.692 0.035 -0.142", "O 3.285 -0.922 1.984", "O -1.220 1.453 -2.392", "O -2.411 2.606 -0.198", "H 1.595 -3.164 0.412", "H -1.035 0.075 -1.960", "H -0.949 2.413 0.437", "H 2.428 0.311 1.969", "H -1.389 -1.521 -2.251", "H -3.106 2.084 0.236", "H 3.283 -1.337 2.861", "H -0.934 -0.982 1.452", "H -1.736 1.921 -1.694", "H 2.712 -1.500 1.411", "H -2.739 3.520 -0.215", "H -1.763 1.495 -3.196"], "saddle 6": ["O 2.155 -0.794 1.164", "Si 1.349 0.644 0.662", "F 2.498 1.722 1.250", "F 2.111 0.653 -0.865", "O 0.418 2.238 0.076", "F 0.474 0.709 2.091", "O -1.459 -1.168 -1.879", "P -1.234 -1.044 -0.338", "O -2.508 -0.371 0.270", "O -1.143 -2.439 0.282", "O -0.006 -0.198 -0.129", "O 0.682 -2.823 1.840", "O -2.278 2.243 0.067", "O 0.666 -0.315 -3.070", "H 2.832 -1.095 0.542", "H -0.580 2.244 0.091", "H -0.327 -2.633 1.033", "H -0.637 -0.880 -2.423", "H 0.720 3.049 0.518", "H 1.215 0.007 -2.322", "H 0.395 -2.716 2.762", "H -2.527 0.631 0.170", "H -2.648 2.644 -0.737", "H 1.302 -2.044 1.641", "H 1.197 -1.002 -3.502", "H -2.667 2.738 0.807"], "saddle 7": ["O -0.910 -1.112 0.537", "Si 0.447 -1.756 1.529", "F 1.844 -1.980 2.409", "F -0.231 -3.206 1.815", "O 1.285 -1.911 0.071", "F -0.159 -0.823 2.736", "O 0.730 2.514 -0.886", "P 1.682 1.442 -0.276", "O 3.054 2.238 -0.384", "O 1.765 0.253 -1.310", "O 1.366 0.952 1.088", "O -2.385 0.930 1.226", "O -1.052 -0.919 -2.064", "O -1.642 1.729 -1.351", "H -1.479 -0.349 0.871", "H 2.159 -2.318 0.174", "H -0.912 -1.116 -0.471", "H -0.241 2.201 -1.077", "H 1.581 -0.633 -0.865", "H -2.020 1.551 -0.461", "H -3.300 0.726 1.480", "H 3.807 1.795 0.044", "H -1.641 -1.536 -2.526", "H -2.027 1.468 1.951", "H -1.523 0.833 -1.737", "H -0.198 -0.972 -2.523"], "saddle 8": ["O 0.536 -2.014 1.722", "Si 0.689 -1.794 0.043", "F 0.756 -3.309 -0.554", "F 2.328 -1.543 0.176", "O 0.769 -0.873 -1.460", "F -0.967 -1.605 -0.042", "O -0.672 -0.054 2.878", "P -0.304 1.159 1.956", "O -1.640 1.871 1.537", "O 0.337 2.179 2.985", "O 0.566 0.763 0.821", "O 2.978 0.155 -2.321", "O -1.097 0.574 -2.433", "O -2.825 0.422 -0.297", "H 1.386 -2.115 2.177", "H -0.011 -0.303 -1.818", "H 0.563 3.053 2.622", "H -0.247 -0.909 2.524", "H 1.651 -0.469 -1.765", "H -2.450 -0.460 -0.107", "H 2.828 0.648 -3.144", "H -2.162 1.372 0.830", "H -0.764 1.475 -2.567", "H 3.355 0.805 -1.705", "H -3.790 0.318 -0.295", "H -1.815 0.656 -1.763"], "saddle 9": ["O 2.266 -1.037 0.824", "Si 1.157 -1.261 -0.453", "F 1.529 -2.760 -0.978", "F 2.112 -0.398 -1.501", "O -0.198 -0.981 -1.583", "F -0.002 -1.663 0.672", "O 1.422 0.671 2.528", "P 0.417 1.523 1.687", "O -0.981 1.502 2.395", "O 0.931 2.997 1.937", "O 0.378 1.099 0.258", "O -2.340 -0.639 1.780", "O -2.152 0.478 -0.802", "O 0.258 -0.080 -3.969", "H 3.138 -0.734 0.528", "H -1.040 -0.488 -1.264", "H 0.348 3.703 1.604", "H 1.837 -0.065 1.951", "H 0.024 -0.635 -2.513", "H -0.205 -0.605 -4.642", "H -1.634 -1.273 1.549", "H -1.545 0.679 2.212", "H -1.481 1.092 -0.444", "H -2.900 -1.075 2.441", "H 1.195 -0.122 -4.222", "H -2.534 0.073 0.004"], "saddle 10": ["O 1.849 -1.709 1.392", "Si 1.358 -1.559 -0.276", "F 1.829 -3.082 -0.732", "F 2.808 -0.808 -0.661", "O 0.693 -1.102 -1.814", "F -0.195 -1.990 0.213", "O 0.532 -0.111 2.761", "P 0.175 0.928 1.667", "O -1.369 1.182 1.641", "O 0.767 2.282 2.219", "O 0.725 0.520 0.330", "O -0.093 2.293 -1.658", "O -1.408 0.146 -2.201", "O -2.517 -0.590 0.092", "H 2.793 -1.528 1.518", "H -0.526 -0.446 -2.049", "H 0.525 3.084 1.721", "H 1.120 -0.868 2.317", "H 1.352 -0.727 -2.417", "H -1.877 -1.325 0.205", "H -0.543 3.027 -1.210", "H -1.897 0.526 1.081", "H -1.055 1.090 -2.051", "H 0.348 1.783 -0.939", "H -3.402 -0.949 0.265", "H -1.993 -0.068 -1.417"]}, "notes_on_the_results": {"doubts": ["For saddle 3: a further imaginary mode of 149i cm⁻¹ remained, though it was pushed along that mode and relaxed again."]}, "run_times": ["search by a learned potential (OrbMol-v2) plus a model of solvation (26 atoms): 760 s on 32 vCPUs (Intel Xeon).", "convergence of saddles, with the descents to their ends, by B3LYP-D4 in C-PCM water, in PySCF, 11 runs (26 atoms): 364 to 1,290 s each on 8 vCPUs (AMD EPYC, Intel Xeon).", "relaxation of the lowest candidates by B3LYP-D4 in C-PCM water, in PySCF, 8 runs (19 to 26 atoms): 75 to 647 s each on 8 vCPUs (AMD EPYC, Intel Xeon).", "vibrations by B3LYP-D4 in C-PCM water, in PySCF, 14 runs (26 atoms): 486 to 1,121 s each on 32 vCPUs (AMD EPYC, Intel Xeon).", "def2-TZVPD single points in PySCF, in four functionals in SMD water, and in ωB97M-V also in C-PCM and a vacuum, 16 runs (26 atoms): 429 to 1,072 s each on 8 vCPUs (AMD EPYC, Intel Xeon).", "search by a learned potential (OrbMol-v2) plus a model of solvation, 4 runs (2 to 7 atoms): 10 to 118 s each on 4 vCPUs (AMD EPYC).", "relaxation of the lowest candidates by B3LYP-D4 in C-PCM water, in PySCF, 4 runs (2 to 7 atoms): 12 to 42 s each on 4 vCPUs (AMD EPYC).", "vibrations by B3LYP-D4 in C-PCM water, in PySCF, 4 runs (2 to 7 atoms): 7 to 55 s each on 4 vCPUs (AMD EPYC).", "search by a learned potential (OrbMol-v2) plus a model of solvation, 2 runs (19 atoms): 234 to 689 s each on 16 vCPUs (AMD EPYC, Intel Xeon).", "vibrations by B3LYP-D4 in C-PCM water, in PySCF, 2 runs (19 atoms): 299 to 307 s each on 16 vCPUs (AMD EPYC, Intel Xeon).", "def2-TZVPD single points in PySCF, in four functionals in SMD water, and in ωB97M-V also in C-PCM and a vacuum, 6 runs (2 to 19 atoms): 11 to 429 s each on 4 vCPUs (AMD EPYC)."]}